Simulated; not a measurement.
{"material": "amorphous Hf₀.₆Sc₀.₄O₁.₈ on monolayer WSe₂", "family": "amorphous insulators on monolayer channels", "design": {"channel": "WSe2", "host": "Hf", "guest": "Sc", "share": 0.4, "nitrogen": 0}, "what": "one cell of amorphous Hf₀.₆Sc₀.₄O₁.₈", "formula": "Hf21Sc14O63", "method": "Quenched from the melt with the learned potential PET-MAD, which also gave the vibrations, and relaxed with its cell in r²SCAN (our DFT code). The gap with vibrations is from one snapshot, so its difference from the gap at rest is noisy. A gap is at Γ. It passes over one filled level for every 20 anions, and up to as many empty ones that are spread over fewer than ten atoms. The optical permittivity is from r²SCAN in VASP.", "check_against_measurements": {"summary": "This method failed its check, against 20 barriers for holes by photoemission on MoS₂ and WS₂ of one or more layers. A change of insulator was 1.31 eV off (root mean square), where 0.5 was allowed and predicting no change gives 1.28. The values were 1.0 eV off, and the worst, one each of TiO₂ and ZnO, 2.5 eV. Three changes of channel on silica were 0.95 eV off, against 0.57. Six conduction edges by internal photoemission were from 0.4 eV too low to 1.4 eV too high. These figures are from before hydrogen was tethered to the anions in the melt. The channel's gap, which the barrier for electrons subtracts, is unchecked, as are the density, the permittivity and the bonds.", "properties": {}}, "caveats": ["By our own rule, a cell is partly crystallised if its cations' strongest Bragg peak is over half a perfect crystal's. Glassy ones have 0.15 to 0.4 of it, and some lie between.", "The hybrid's gaps of these glasses can miss those of real films by about 2 eV either way. Silica's is 9.9 eV against a measured 8.9 (Afanas'ev and Stesmans, 2000)."], "quench_ps": 14.4, "partly_crystallised": false, "density_g_cm3": 7.132, "optical_permittivity_zz": 4.171, "gap_ev": {"r2scan": 4.487, "hse06": 5.639, "dielectric_dependent_pbe0": 6.298, "dielectric_dependent_pbe0_with_vibrations": 6.001}, "cations": {"Hf": {"anions_around": 6.143, "median_bond_angstrom": 2.092}, "Sc": {"anions_around": 6.0, "median_bond_angstrom": 2.116}}, "largest_force_left_ev_angstrom": 0.021, "structure_from_learned_potential": {"lattice_angstrom": [[10.79, 0.0, 0.0], [0.0, 10.79, 0.0], [0.0, 0.0, 10.79]], "sites_fractional": [["O", 0.0832, 0.1289, 0.9461], ["Hf", 0.3942, 0.8669, 0.2491], ["Hf", 0.4205, 0.3486, 0.8135], ["O", 0.5394, 0.3907, 0.9728], ["Hf", 0.8499, 0.8791, 0.4886], ["Hf", 0.614, 0.6493, 0.1764], ["O", 0.053, 0.4088, 0.8871], ["O", 0.8039, 0.3052, 0.3489], ["Sc", 0.6305, 0.3866, 0.5733], ["O", 0.2225, 0.61, 0.9631], ["O", 0.4041, 0.0226, 0.127], ["O", 0.4593, 0.5417, 0.8033], ["O", 0.4805, 0.5212, 0.505], ["O", 0.508, 0.8773, 0.8741], ["Sc", 0.3874, 0.7175, 0.9244], ["Sc", 0.6346, 0.544, 0.8703], ["O", 0.3027, 0.0436, 0.7735], ["O", 0.7117, 0.7049, 0.8104], ["O", 0.5121, 0.7443, 0.6249], ["Hf", 0.6157, 0.0571, 0.4408], ["O", 0.6639, 0.8638, 0.4606], ["Hf", 0.3604, 0.0616, 0.5969], ["O", 0.7921, 0.4288, 0.8876], ["O", 0.9233, 0.051, 0.1249], ["O", 0.7233, 0.3013, 0.1082], ["O", 0.3675, 0.2484, 0.6572], ["O", 0.244, 0.6303, 0.5264], ["O", 0.8051, 0.8656, 0.6675], ["O", 0.0005, 0.1604, 0.3286], ["Hf", 0.1888, 0.6831, 0.1303], ["O", 0.208, 0.2656, 0.183], ["Hf", 0.3187, 0.1439, 0.2751], ["O", 0.7161, 0.0802, 0.9991], ["Hf", 0.4045, 0.0135, 0.9362], ["O", 0.2173, 0.9836, 0.2567], ["O", 0.0382, 0.5668, 0.1508], ["O", 0.5392, 0.0202, 0.6178], ["Sc", 0.1051, 0.4208, 0.2622], ["Hf", 0.0329, 0.9723, 0.2635], ["O", 0.0467, 0.2535, 0.6053], ["O", 0.0017, 0.9362, 0.8179], ["Sc", 0.8675, 0.2213, 0.1959], ["Hf", 0.1326, 0.2857, 0.0053], ["O", 0.9656, 0.5039, 0.3588], ["Sc", 0.4089, 0.4023, 0.1121], ["Sc", 0.6149, 0.8569, 0.7217], ["O", 0.7954, 0.6152, 0.1143], ["Hf", 0.6037, 0.6775, 0.474], ["O", 0.266, 0.88, 0.9422], ["O", 0.8303, 0.8764, 0.9755], ["Sc", 0.8925, 0.5332, 0.5257], ["Sc", 0.9155, 0.4997, 0.0123], ["O", 0.2433, 0.7476, 0.3243], ["O", 0.2573, 0.4506, 0.712], ["O", 0.4998, 0.1733, 0.8866], ["O", 0.8505, 0.8738, 0.2828], ["Sc", 0.338, 0.574, 0.3732], ["Hf", 0.1381, 0.7791, 0.51], ["O", 0.8413, 0.1948, 0.8324], ["Sc", 0.1841, 0.8911, 0.7789], ["O", 0.2767, 0.714, 0.7639], ["O", 0.5874, 0.2429, 0.4554], ["Sc", 0.3818, 0.6094, 0.6513], ["O", 0.0445, 0.7968, 0.1834], ["Hf", 0.1279, 0.5849, 0.7913], ["O", 0.3046, 0.3344, 0.9602], ["Hf", 0.905, 0.2156, 0.4797], ["Hf", 0.2144, 0.3239, 0.5701], ["O", 0.5922, 0.8439, 0.1749], ["Hf", 0.9128, 0.0516, 0.9299], ["Hf", 0.6732, 0.2539, 0.9302], ["Hf", 0.7352, 0.9543, 0.1391], ["O", 0.0294, 0.9352, 0.4475], ["O", 0.9858, 0.341, 0.1161], ["O", 0.8028, 0.0669, 0.5047], ["O", 0.821, 0.3485, 0.5896], ["Hf", 0.9109, 0.6682, 0.2608], ["O", 0.3634, 0.7511, 0.1116], ["O", 0.7138, 0.5605, 0.57], ["Sc", 0.6253, 0.3113, 0.2708], ["O", 0.5438, 0.4816, 0.2295], ["O", 0.6042, 0.3511, 0.7477], ["O", 0.5476, 0.636, 0.0069], ["O", 0.219, 0.4155, 0.4142], ["Hf", 0.8838, 0.7809, 0.8231], ["O", 0.7336, 0.6484, 0.3369], ["O", 0.9495, 0.7145, 0.4605], ["O", 0.4551, 0.2572, 0.2172], ["O", 0.2456, 0.9096, 0.5836], ["O", 0.2705, 0.1693, 0.4598], ["O", 0.9772, 0.6402, 0.8988], ["O", 0.44, 0.0101, 0.3819], ["Sc", 0.9209, 0.3507, 0.7546], ["O", 0.6902, 0.0889, 0.2643], ["O", 0.0013, 0.5042, 0.6679], ["O", 0.2697, 0.5196, 0.202], ["O", 0.061, 0.7479, 0.6873], ["O", 0.4823, 0.7047, 0.3307]]}, "structure_after_r2scan": {"lattice_angstrom": [[10.737, 0.054, 0.134], [0.054, 10.771, 0.048], [0.134, 0.048, 10.844]], "sites_fractional": [["O", 0.0854, 0.1299, 0.9461], ["Hf", 0.3919, 0.867, 0.2469], ["Hf", 0.4206, 0.3468, 0.8127], ["O", 0.5373, 0.3896, 0.9723], ["Hf", 0.85, 0.8805, 0.4916], ["Hf", 0.6113, 0.6499, 0.1738], ["O", 0.0522, 0.4082, 0.8873], ["O", 0.8011, 0.3055, 0.3507], ["Sc", 0.633, 0.3865, 0.5713], ["O", 0.2238, 0.6082, 0.9629], ["O", 0.4023, 0.0231, 0.1236], ["O", 0.4578, 0.5421, 0.8053], ["O", 0.4823, 0.519, 0.5043], ["O", 0.5076, 0.8756, 0.8718], ["Sc", 0.3901, 0.7138, 0.923], ["Sc", 0.6355, 0.5428, 0.8638], ["O", 0.3022, 0.04, 0.7742], ["O", 0.7152, 0.7046, 0.8065], ["O", 0.5119, 0.7423, 0.6265], ["Hf", 0.6151, 0.0584, 0.4385], ["O", 0.6655, 0.8623, 0.4651], ["Hf", 0.3582, 0.0609, 0.5974], ["O", 0.7925, 0.4289, 0.8879], ["O", 0.9258, 0.0497, 0.1249], ["O", 0.7235, 0.307, 0.1096], ["O", 0.3652, 0.2457, 0.66], ["O", 0.2463, 0.6301, 0.5283], ["O", 0.8067, 0.8733, 0.6706], ["O", 0.0011, 0.1612, 0.3257], ["Hf", 0.1894, 0.6824, 0.1277], ["O", 0.2117, 0.2679, 0.1816], ["Hf", 0.3194, 0.1438, 0.2758], ["O", 0.7188, 0.084, 0.0057], ["Hf", 0.4022, 0.0113, 0.9345], ["O", 0.218, 0.9842, 0.2578], ["O", 0.037, 0.567, 0.1502], ["O", 0.5369, 0.0187, 0.6151], ["Sc", 0.1048, 0.4211, 0.2624], ["Hf", 0.0333, 0.9714, 0.263], ["O", 0.048, 0.2525, 0.6026], ["O", 0.0028, 0.9378, 0.8169], ["Sc", 0.8634, 0.2193, 0.1975], ["Hf", 0.1313, 0.2858, 0.0062], ["O", 0.9642, 0.504, 0.3603], ["Sc", 0.4042, 0.3992, 0.1118], ["Sc", 0.6152, 0.8569, 0.7167], ["O", 0.7961, 0.6189, 0.1154], ["Hf", 0.6021, 0.678, 0.4721], ["O", 0.264, 0.8763, 0.945], ["O", 0.8303, 0.8775, 0.976], ["Sc", 0.8944, 0.535, 0.5294], ["Sc", 0.9128, 0.4989, 0.0154], ["O", 0.24, 0.7473, 0.3262], ["O", 0.2588, 0.4502, 0.7122], ["O", 0.5003, 0.1715, 0.8865], ["O", 0.8503, 0.8734, 0.285], ["Sc", 0.3384, 0.5729, 0.3723], ["Hf", 0.1395, 0.7793, 0.5091], ["O", 0.8419, 0.1946, 0.8327], ["Sc", 0.185, 0.8885, 0.7796], ["O", 0.2766, 0.7138, 0.7647], ["O", 0.5842, 0.2427, 0.4556], ["Sc", 0.3824, 0.6078, 0.6516], ["O", 0.0458, 0.7975, 0.1831], ["Hf", 0.1273, 0.5837, 0.7924], ["O", 0.3034, 0.3351, 0.9595], ["Hf", 0.9061, 0.2165, 0.4782], ["Hf", 0.2153, 0.3255, 0.5709], ["O", 0.5921, 0.8445, 0.1739], ["Hf", 0.9151, 0.0527, 0.9306], ["Hf", 0.6723, 0.2541, 0.9333], ["Hf", 0.7377, 0.9526, 0.1408], ["O", 0.0299, 0.9353, 0.4464], ["O", 0.9849, 0.3414, 0.1184], ["O", 0.8024, 0.0687, 0.5013], ["O", 0.8238, 0.3505, 0.5898], ["Hf", 0.9094, 0.6689, 0.2617], ["O", 0.367, 0.7473, 0.1124], ["O", 0.7133, 0.5624, 0.5696], ["Sc", 0.622, 0.3163, 0.2716], ["O", 0.5343, 0.4839, 0.2282], ["O", 0.6059, 0.3529, 0.7464], ["O", 0.5539, 0.6365, 0.0033], ["O", 0.2178, 0.4161, 0.4144], ["Hf", 0.8845, 0.7825, 0.8231], ["O", 0.7303, 0.6465, 0.3338], ["O", 0.9484, 0.7146, 0.4629], ["O", 0.4573, 0.2551, 0.2168], ["O", 0.2441, 0.9093, 0.5833], ["O", 0.2737, 0.1713, 0.4604], ["O", 0.9758, 0.6403, 0.901], ["O", 0.4427, 0.0087, 0.3766], ["Sc", 0.9215, 0.3506, 0.7554], ["O", 0.694, 0.09, 0.2637], ["O", 0.0042, 0.5033, 0.669], ["O", 0.2684, 0.5205, 0.2028], ["O", 0.0594, 0.7463, 0.6888], ["O", 0.4805, 0.7068, 0.3324]]}, "run_times": ["r²SCAN and HSE06 on the channel in our DFT code, 2 runs (3 to 12 atoms): 24 to 45 s each on 16 vCPUs (AMD EPYC, Intel Xeon).", "melt, quench and vibrations of the glass with PET-MAD, 6 runs (98 atoms): 1,134 to 1,281 s each on 4 vCPUs (Intel Xeon).", "r²SCAN relaxation of the glass in our DFT code, 6 runs (98 atoms): 154 to 332 s each on 16 vCPUs (AMD EPYC, Intel Xeon).", "levels of the glass in our DFT code, once with HSE06 and twice with dielectric-dependent PBE0, 6 runs (98 atoms): 350 to 711 s each on 16 vCPUs (AMD EPYC, Intel Xeon).", "melt and quench of the film with PET-MAD, 16 runs (138 atoms): 1,735 to 2,803 s each on 4 vCPUs (AMD EPYC).", "relaxation of the sheet on the film with PET-MAD and D3, 16 runs (174 atoms): 469 to 743 s each on 4 vCPUs (AMD EPYC).", "r²SCAN+rVV10 relaxation of the stack in our DFT code, 16 runs (174 atoms): 105 to 289 s each on 16 vCPUs (AMD EPYC, Intel Xeon)."]}